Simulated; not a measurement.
{"formula": "MgNiPdZn", "space_group": "F-43m", "property": "relaxed structure and formation energy", "method": {"name": "r²SCAN", "program": "dft", "known_error": "On magnetic metals in our tests, it missed measured formation enthalpies by 0.08 eV per atom and volumes by 2% on average. Its competing phases and elements may have used any of our builds. Put on one zero, their energies agreed within 0.13 meV per atom in nine of ten, but about one magnetic run in fifty ended in another state."}, "notes": ["A learned potential took the relaxation's first steps, and DFT finished it. No distortion of lower symmetry was looked for, except any that an order of spins or orbitals brings, so the crystal may be unstable against one.", "The hull is built from a list of measured and predicted phases of these elements, in the same method. Most of those were relaxed by a learned potential and then loosely by DFT, which in a few left the potential's cell as it was.", "In our tests the cohesive energies of 22 transition metals missed by 0.4 eV per atom on average, and a compound carries its elements' errors in proportion.", "The states at the Fermi level are averaged over about 0.1 eV.", "Our list of phases has no other structure of this formula, so none was compared."], "caution": "Some of these results are doubtful; see the notes after them.", "structure": {"cell": {"a": 6.019}, "sites": [["Mg", "4a", 0, 0, 0], ["Ni", "4c", 0.25, 0.25, 0.25], ["Pd", "4d", 0.75, 0.75, 0.75], ["Zn", "4b", 0.5, 0.5, 0.5]], "relaxed_in": "r²SCAN", "before_relaxation": {"source": "a calculated one from the Open Quantum Materials Database", "space_group": "F-43m", "cell": {"a": 6.075}, "sites": [["Mg", "4a", 0, 0, 0], ["Ni", "4c", 0.25, 0.25, 0.25], ["Pd", "4d", 0.75, 0.75, 0.75], ["Zn", "4b", 0.5, 0.5, 0.5]]}}, "values": {"formation_energy_eV_per_atom": -0.384, "energy_above_hull_meV_per_atom": 101, "cohesive_energy_eV_per_atom": 3.37, "band_gap_eV": 0.0, "states_at_fermi_level_per_eV_per_atom": 0.45, "unenhanced_sommerfeld_coefficient_mJ_per_K2_per_mol_of_atoms": 1.06, "density_g_per_cm3": 7.76, "volume_Å3_per_atom": 13.63, "magnetic_order": "ferromagnetic", "kind_of_order_is_decided_in_this_method": false, "net_moment_μB_per_formula_unit": 0.25, "dimensions_of_bonding": 3, "is_polar": false, "nearest_neighbours_Å": {"Mg–Ni": 2.61, "Mg–Pd": 2.61, "Ni–Zn": 2.61}, "neighbours": {"Mg": "4 Ni at 2.61 Å, 4 Pd at 2.61 Å and 6 Zn at 3.01 Å", "Ni": "4 Mg at 2.61 Å, 4 Zn at 2.61 Å and 6 Pd at 3.01 Å", "Pd": "4 Mg at 2.61 Å, 4 Zn at 2.61 Å and 6 Ni at 3.01 Å", "Zn": "4 Ni at 2.61 Å, 4 Pd at 2.61 Å and 6 Mg at 3.01 Å"}, "lowest_mixture_of_other_formulas": [{"formula": "MgPd", "space_group": "Pm-3m", "share_of_atoms": 0.5, "formation_energy_eV_per_atom": -0.717, "structure_is_from": "the Materials Project"}, {"formula": "NiZn", "space_group": "P4/mmm", "share_of_atoms": 0.5, "formation_energy_eV_per_atom": -0.254, "structure_is_from": "the Materials Project"}], "energy_above_that_mixture_meV_per_atom": 101}, "notes_on_the_results": {"notes": ["The formation energy is relative to hcp Mg, ferromagnetic fcc Ni, fcc Pd (ferromagnetic in r²SCAN, unlike the real metal; the moments lower that metal by about 10 meV per Pd atom) and hcp Zn.", "The magnetic order is undecided, since the lowest states are too close to rank with confidence. DFT often gives a metal weak moments that the real one lacks, so this one's may not be real."]}, "run_times": {"relaxation_and_ground_state": ["The learned potential PET-OMat, first guess at the structure, which DFT may not use (4 atoms): 11 s on 4 vCPUs (AMD EPYC).", "r²SCAN single point, 6 runs: from 7 s (4 atoms, 8×8×8 k-mesh, light settings) to 39 s (8 atoms, 256 k-points, spin-polarised, light settings) on 4 vCPUs (Intel Xeon), summing to 1.8 min.", "r²SCAN single point, 2 runs (8 atoms, 2,048 k-points, spin-polarised): 13 to 14 s each on 16 vCPUs (AMD EPYC).", "r²SCAN relaxation, 2 runs (4 atoms, 4 steps): 9 s (9×9×9 k-mesh) and 24 s (16×16×16 k-mesh) on 4 vCPUs (Intel Xeon).", "r²SCAN relaxation, 2 runs (4 atoms, 16×16×16 k-mesh, spin-polarised, 2 steps): 11 to 12 s each on 16 vCPUs (Intel Xeon).", "r²SCAN single point with band energies (4 atoms, 16×16×16 k-mesh, bands at 145 k-points, spin-polarised): 36 s on 4 vCPUs (Intel Xeon).", "Together these used 26 vCPU-minutes."]}}